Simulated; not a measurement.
{"formula": "In4Sb3As", "space_group": "P-43m", "property": "quasiparticle band gap", "method": {"name": "G₀W₀ from HSE06, without phonons or spin–orbit coupling", "program": "dft", "known_error": "We have no test from so narrow a gap in HSE06, and in our tests on six crystals whose gaps in r²SCAN are too narrow to start from, G₀W₀ from HSE06 without spin–orbit coupling was 0.1 to 0.5 eV wider than the measured gap."}, "notes": ["Spin–orbit coupling on In and Sb can narrow the gap by tenths of an eV or more where their p or d states form a band edge, above all a degenerate one.", "The DFT code gives the quasiparticle levels, and our own scripts extrapolate them in plane waves and k-points and interpolate them onto a denser mesh of k-points."], "caution": "Some of these results are doubtful; see the notes after them.", "values": {"band_gap_eV": 0.25, "gap_type": "direct", "valence_top_at": "Γ", "conduction_bottom_at": "Γ", "least_direct_gap_eV": 0.25, "numerical_error_eV": 0.08, "quasiparticle_weight_at_valence_top": 0.75, "quasiparticle_weight_at_conduction_bottom": 0.77, "gap_between_the_same_states_in_HSE06_eV": 0.23, "gap_between_the_same_states_with_bare_exchange_eV": 4.4, "band_gap_with_spin_orbit_eV": null}, "structure": {"cell": {"a": 6.413}, "sites": [["In", "4e", 0.2413, 0.2413, 0.2413], ["Sb", "3c", 0, 0.5, 0.5], ["As", "1a", 0, 0, 0]], "relaxed_in": "r²SCAN+rVV10", "starting_structure": "an ordered model of a disordered alloy, made by putting other elements into a structure from the Materials Project or the Crystallography Open Database and relaxing it with the learned potential PET-OMat"}, "ground_state": {"method": "r²SCAN+rVV10", "program": "dft", "energy_above_hull_meV_per_atom": 15, "band_gap_eV": 0.0, "band_gap_with_spin_orbit_eV": 0.0, "magnetic_order": "none"}, "notes_on_the_results": {"notes": ["On 54 k-points, with the screening and the empty bands cut off at 100 eV, G₀W₀'s gap is an unconverged 0.31 eV. Extrapolating the mesh, from 32 and 54 points, changes that by +0.07 eV. Extrapolating the basis, by runs with harder PAW files and cutoffs of up to 260 eV on a coarser mesh, and by a remainder that is fitted to higher cutoffs in small cells, changes it by −0.12 eV. The numerical error is about ±0.08 eV, mostly from the k-mesh.", "A gap as narrow as HSE06's screens too strongly, and one step of GW from it is unreliable.", "The gap with spin–orbit coupling isn't given. The coupling's effect is taken from r²SCAN's band edges, and without a hybrid the crystal has hardly any gap.", "The remaining notes are on the crystal's structure and ground state.", "The ground state's bands, in r²SCAN+rVV10, touch or overlap only slightly, and that functional can close a real gap."]}, "run_times": {"this_property": ["G₀W₀@HSE06 quasiparticle energies with their ground state, 2 runs (8 atoms, 655 bands, 100 eV screening cutoff): 21 s (2 k-points) and 2.6 min (32 k-points) on 4 vCPUs (AMD EPYC).", "G₀W₀@HSE06 quasiparticle energies with their ground state, 4 runs (8 atoms): from 19 s (2 k-points, 725 bands, 105 eV screening cutoff) to 69 s (54 k-points, 655 bands, 100 eV screening cutoff) on 16 vCPUs, summing to 2.9 min.", "r²SCAN+rVV10 single point with band energies (8 atoms, 256 k-points, bands at 6 k-points): 14 s on 4 vCPUs (AMD EPYC).", "r²SCAN single point, 2 runs (8 atoms): 8 s (32 k-points) and 16 s (500 k-points) on 4 vCPUs (AMD EPYC).", "r²SCAN single point with band energies, 2 runs (8 atoms, 256 k-points): 12 s (bands at 2 k-points) and 19 s (bands at 44 k-points) on 4 vCPUs.", "r²SCAN single point with band energies (8 atoms, 256 k-points, bands at 140 k-points): 12 s on 16 vCPUs (AMD EPYC).", "Together these used 66 vCPU-minutes."]}}